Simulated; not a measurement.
{"formula": "YZr2Ga", "space_group": "Cmcm", "property": "orbital make-up of the electronic states", "method": {"name": "r²SCAN, with Löwdin's projections of the states", "program": "our DFT code", "known_error": "In our tests on 61 crystals, our DFT code and VASP agreed within 0.05 eV on a centre and 1 point on a share nine times in ten, but another choice of orbitals often changes a share by 10 to 60% of itself, and typically moves a centre by 0.1 eV, or by 0.3 for an early metal's d and 0.7 for a metal's p."}, "notes": ["Our DFT code projects the states on free atoms' orbitals, made orthogonal by Löwdin's method, and our own script averages over energy, so counts and shares are approximate.", "A shell's centre is the mean energy of the middle 80% of its filled states, over all its element's atoms, and its marks are the means around their 10% and 90% points. Its count includes its share of the bonds, so a formally empty shell has one too.", "Energies are from the Fermi level, and states are counted down to −17 eV. A shell may have gaps between its marks, so its centre is a mean and needn't be a level. Weight in a distant band can pull a mark far out, and the centre too.", "Densities of states are of both spins, and are converged to about 5%, except beside narrow peaks and in dips. Those at the Fermi level are averaged over about 0.1 eV, so beside a steep edge they take in its tail.", "The rest of the states lies in shells that aren't named, such as most elements' outer s, or in no orbital, as between the atoms. Most metals' empty p shells aren't projected on, so their neighbours' counts and shares take in part of that weight.", "The d shell of Y is wide enough to take in part of the neighbours' states, so its weight in the filled states and at the Fermi level can be too high."], "values": {"filled_shells": {"Y 4d": {"electrons_per_atom": 1.8, "centre_eV": -1.34, "lower_mark_eV": -5.0, "upper_mark_eV": -0.2}, "Zr 4d": {"electrons_per_atom": 3.1, "centre_eV": -1.21, "lower_mark_eV": -2.8, "upper_mark_eV": -0.2}, "Ga 4s": {"electrons_per_atom": 1.2, "centre_eV": -6.11, "lower_mark_eV": -6.8, "upper_mark_eV": -3.8}, "Ga 4p": {"electrons_per_atom": 2.6, "centre_eV": -1.43, "lower_mark_eV": -3.0, "upper_mark_eV": -0.3}}, "states_at_the_fermi_level_per_eV_per_atom": 0.95, "mean_states_per_eV_per_atom_in_ranges_from_the_fermi_level": {"−1.5 to 0 eV": 1.14, "−0.3 to 0 eV": 1.33, "0 to 0.3 eV": 0.85, "0 to 1.5 eV": 0.8}, "shares_at_the_fermi_level_percent": {"Zr 4d": 54, "Y 4d": 18, "Ga 4p": 17, "Ga 4s": 1, "the rest": 9}, "states_at_the_fermi_level_per_eV_per_atom_of_its_element": {"Y 4d": 0.7, "Zr 4d": 1.03, "Ga 4s": 0.029, "Ga 4p": 0.66}}, "structure": {"cell": {"a": 4.311, "b": 20.79, "c": 4.228}, "sites": [["Y", "4c", 0, 0.1938, 0.25], ["Zr", "4c", 0, 0.5562, 0.25], ["Zr", "4c", 0, 0.941, 0.25], ["Ga", "4c", 0, 0.3416, 0.25]], "relaxed_in": "r²SCAN", "starting_structure": "a calculated one from the Alexandria database"}, "ground_state": {"method": "r²SCAN", "program": "our DFT code", "energy_above_hull_meV_per_atom": 44, "magnetic_order": "none"}, "notes_on_the_results": {"notes": ["Within 1.5 eV of the Fermi level the density of states, per eV and atom and averaged over about 0.1 eV, is highest (1.74) at −0.35 eV. It stays above half of that from −1.03 to +0.13 eV. Within 1.5 eV of the Fermi level it is lowest (0.55) at +1.20 eV."]}, "run_times": {"this_property": ["Our DFT code, r²SCAN single point with density of states (8 atoms, 9×9×9 k-mesh, 16×16×16 k-mesh for the density of states): 40 s on 16 vCPUs (AMD EPYC)."]}}